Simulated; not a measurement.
{"formula": "Ta4Nb5Ru", "space_group": "P4/mmm", "property": "Mössbauer parameters", "of": {"nucleus": "99Ru"}, "method": {"name": "r²SCAN", "program": "dft", "known_error": "In our tests its isomer shifts missed 11 measured ones by 0.06 mm/s on average, of a range of 1.9."}, "notes": ["The parameters are for atoms at rest. Velocities are for the γ ray of 89.4 keV. The coupling is eQVzz, for the excited level's tabulated quadrupole moment Q of +231 mb (Stone, IAEA, INDC(NDS)-0833, 2021).", "The isomer shift is against Ru metal, from the density at the nucleus by a straight line that is fitted to the measured shifts of 11 sites. Four of those are complex ions, which we calculated in salts of our own choice. We haven't compared this nucleus's calculated couplings with measured ones.", "Spin–orbit coupling is left out, which can move the gradients at and beside Ta. In our tests it moved some heavy elements' by next to nothing, and Bi's in Bi₂Se₃ by over half."], "structure": {"cell": {"a": 3.258, "c": 16.524}, "sites": [["Ta", "2g", 0, 0, 0.1019], ["Ta", "2g", 0, 0, 0.3039], ["Nb", "1c", 0.5, 0.5, 0], ["Nb", "2h", 0.5, 0.5, 0.2044], ["Nb", "2h", 0.5, 0.5, 0.4057], ["Ru", "1b", 0, 0, 0.5]], "relaxed_in": "r²SCAN", "starting_structure": "a calculated one from the Alexandria database"}, "values": {"sites": {"Ru": {"isomer_shift_mm_per_s": -0.03, "quadrupole_coupling_mm_per_s": -0.57, "Vzz_1e21_V_per_m2": -7.34, "asymmetry": 0, "Vzz_axis": "along c"}}}, "ground_state": {"method": "r²SCAN", "program": "dft", "energy_above_hull_meV_per_atom": 60, "magnetic_order": "none"}, "notes_on_the_results": {"notes": ["By Löwdin's projections, Ru's d orbitals hold 7.30 electrons, and dxy + dx²−y² − (dxz + dyz)/2 − dz² is +0.01, with z along the axis of Vzz. These counts move charge from anions to cations, so they compare only between sites with like neighbours, and to about 0.03 electron. A positive imbalance makes Vzz more positive, but uneven p orbitals, which aren't counted, often outweigh it."]}, "run_times": {"this_property": ["r²SCAN single point with electric field gradients, 2 runs (10 atoms): 10 s (1,176 k-points) and 13 s (2,352 k-points) on 16 vCPUs (AMD EPYC).", "r²SCAN single point (10 atoms, 484 k-points): 33 s on 4 vCPUs (AMD EPYC).", "Together these used 8.3 vCPU-minutes."]}}